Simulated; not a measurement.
{"material": "amorphous SiO₂/largely crystalline HfO₂ with an oxide layer of 75% Al and 25% La", "family": "dipole layers between amorphous silica and largely crystalline hafnia", "design": {"dopant": "Al", "codopant": "La", "share": 25}, "added_cations_1e14_per_cm2": {"Al": 5.44, "La": 1.81}, "method": "Learned potentials made this structure. NEP89 quenched the two films, and PET-MAD relaxed them, and then, with every mass set to 25 u, melted the middle of the stack at 5000 K, held it at 3200 K for 4.5 ps, cooled it to 1400 K in 9 ps and then to 100 K, and relaxed it. r²SCAN at 500 eV (PAW, Γ point, dipole correction) then relaxed it for up to 12 steps, towards 0.12 eV/Å. Atoms tagged 0 stayed where the potentials put them, and those tagged 2 moved as one body. The undoped stacks' and crystalline oxides' values were calculated beforehand in the DFT code, with the same PAW files. A threshold shift is the vacuum step of a blank, which is the same stack with a layer of HfO₂, less this stack's.", "check_against_measurements": "This method missed its check: for six elements, differences between mean shifts were 0.32 V off, where 0.25 was allowed and predicting no change gives 0.44. That supports a large change's direction, and not its size. The other quantities are unchecked. Measured with Al alone, in other stacks: +40 mV for each 10¹⁴/cm² (Suarez-Segovia et al., IEEE Electron Device Letters), and +0.12 V for 0.56 nm of its oxide (Zheng et al., IEEE Transactions on Electron Devices, 2022).", "limits": "There is no silicon channel, gate metal or fixed charge, and the layer was put at the interface by hand. The potentials have no explicit long-range electrostatics. PET-MAD's energies favour large dipoles more than r²SCAN's do, so it probably exaggerates differences between layers. The slab's free faces can set its gap. The melt's height is fixed by an assumed volume for each oxide, which the added thickness mostly repeats.", "note": "This is one small glass. Its step scatters from glass to glass by 0.6 to 1.2 V, depending on the layer, so only the mean of many is a prediction. A state's shares are as the DFT code divides it among the atoms, and another division would give other shares.", "zero_of_the_shifts": "The blank only adds HfO₂ to HfO₂, which should shift nothing, yet its vacuum step lies 0.26 ± 0.05 V from that of the stack with no layer, for an unknown cause. So the zero of these shifts is unsure by about that much, and those from the blank were mostly more negative than the measured ones. This layer's mean shift is negative from the blank and positive from the stack with no layer, so the calculation doesn't show which way it moves a threshold.", "threshold_shift_of_all_cells_V": {"mean": -0.22, "standard_error": 0.081, "cells": 126, "mean_from_the_stack_with_no_layer": 0.052}, "r2SCAN": {"vacuum_step_hafnia_less_silica_eV": -1.82, "slab_gap_eV": 4.09, "highest_filled_state_shares": {"O": 0.96, "Si": 0.01, "Hf": 0.03, "Al": 0.0, "La": 0.0}, "lowest_empty_state_shares": {"O": 0.42, "Si": 0.0, "Hf": 0.58, "Al": 0.0, "La": 0.0}, "threshold_shift_V": 0.87, "largest_force_left_eV_per_angstrom": 0.104, "dopants": {"Al": {"effective_coordination_number": 4.03, "oxygen_bond_angstrom": 1.79, "share_of_its_oxygens_on_Si": 0.38, "share_of_its_oxygens_on_Hf": 0.52}, "La": {"effective_coordination_number": 4.84, "oxygen_bond_angstrom": 2.411, "share_of_its_oxygens_on_Si": 0.25, "share_of_its_oxygens_on_Hf": 0.5}}, "Si_O_Si_bridges": 43, "oxygens_on_one_Si": 10, "O_O_bonds": 0}, "structure_from_the_learned_potentials": {"cell_angstrom": [10.5, 10.5, 29.0], "elements": "O O O O Si O O Si O O O Si O O Si O O Si O O O O O O O O O O Si O Si O Si O O Si O Si O O O O Si O Si O O Si O O Si Si Si O O Si O O O O O Si Si O Si Si O Si Si Si O O O O O O O O O O Hf Hf Hf Hf Hf O Hf O O Hf Hf O O O O O O O O Hf O O O Hf Hf O Hf O O Hf Hf O Hf O O Hf O O O O O O Hf O O Hf Hf Hf O O Hf Hf Hf O Hf O O O O O O O O O O O Al La Al O O O Al O O O O Al Al O Al O La O", "tags": "01000010101100001000110010110110011101110110101010101000111111100011011021212121222121112212122222112212122111122221211112211211211122221111122111111111111111111111", "positions_angstrom": [[1.927, 1.31, 7.773], [8.057, 8.458, 12.922], [3.949, 4.829, 6.002], [0.362, 1.265, 5.652], [1.901, 1.433, 6.14], [4.692, 8.739, 5.518], [6.705, 6.266, 12.607], [2.369, 4.428, 6.132], [9.456, 6.422, 12.088], [0.579, 6.617, 7.576], [10.304, 8.286, 10.022], [6.509, 4.692, 12.174], [9.398, 4.539, 7.353], [5.057, 4.369, 8.203], [8.849, 8.543, 6.198], [2.846, 0.21, 5.626], [2.288, 8.205, 10.363], [0.757, 1.27, 8.89], [10.086, 7.746, 5.477], [2.122, 8.178, 5.997], [9.02, 0.157, 11.705], [8.521, 6.132, 14.478], [7.41, 8.107, 5.565], [7.438, 3.297, 8.578], [5.051, 2.781, 10.084], [5.612, 6.641, 6.812], [4.796, 7.975, 9.753], [0.912, 9.526, 12.208], [5.364, 5.053, 6.772], [10.388, 4.15, 11.694], [4.207, 2.989, 11.454], [6.166, 9.104, 7.636], [8.04, 3.655, 7.101], [2.657, 3.433, 11.375], [0.484, 5.254, 9.679], [8.899, 7.854, 9.379], [9.86, 1.13, 8.085], [9.251, 1.688, 15.342], [4.318, 1.409, 12.008], [0.698, 2.556, 9.834], [2.357, 2.89, 5.579], [7.798, 8.72, 10.244], [8.201, 6.845, 13.057], [6.804, 4.389, 6.291], [1.043, 3.016, 11.356], [1.598, 4.3, 7.588], [4.071, 9.382, 11.907], [5.981, 8.136, 6.328], [6.493, 10.341, 11.914], [1.528, 5.65, 5.377], [5.036, 0.071, 11.32], [9.491, 1.085, 6.498], [6.078, 3.795, 9.336], [8.904, 10.156, 6.046], [3.611, 9.394, 7.824], [0.962, 7.053, 6.059], [5.021, 4.011, 12.43], [1.118, 0.003, 9.794], [8.771, 6.238, 9.705], [10.006, 0.648, 14.384], [6.642, 4.708, 10.547], [7.894, 9.537, 11.679], [3.738, 7.984, 11.007], [8.875, 8.168, 7.772], [4.966, 9.235, 8.715], [0.256, 5.11, 8.091], [3.778, 6.839, 12.099], [9.849, 5.492, 10.822], [3.306, 9.262, 6.225], [1.007, 9.142, 10.65], [5.069, 0.033, 9.701], [8.444, 2.309, 6.278], [2.569, 6.611, 23.56], [2.655, 10.009, 19.987], [2.564, 1.362, 23.563], [0.965, 1.8, 12.409], [6.066, 9.051, 23.619], [7.003, 4.184, 15.643], [4.314, 1.401, 21.609], [4.738, 9.501, 14.979], [9.567, 5.24, 22.089], [4.317, 2.654, 23.193], [0.818, 7.903, 23.191], [0.634, 3.734, 19.644], [7.815, 7.904, 23.191], [4.507, 5.529, 15.384], [0.73, 8.72, 19.655], [9.563, 5.035, 20.022], [7.816, 1.404, 21.608], [0.817, 2.653, 23.192], [1.138, 3.025, 16.509], [2.567, 9.052, 23.623], [4.263, 1.846, 18.924], [0.818, 4.125, 21.803], [0.813, 1.402, 21.607], [2.567, 3.802, 23.621], [9.565, 6.608, 23.561], [7.814, 6.653, 21.606], [4.098, 9.369, 17.839], [2.7, 0.686, 18.161], [6.065, 6.61, 23.561], [9.567, 3.799, 23.614], [7.252, 1.928, 18.892], [2.569, 10.49, 22.094], [7.892, 4.125, 19.286], [6.066, 1.361, 23.563], [6.066, 5.24, 22.09], [2.278, 1.254, 16.323], [9.466, 2.726, 19.25], [8.962, 0.85, 18.524], [6.033, 5.618, 16.77], [7.816, 9.376, 21.803], [6.067, 10.49, 22.093], [9.567, 9.048, 23.614], [6.067, 3.802, 23.618], [4.414, 3.892, 19.097], [4.314, 6.651, 21.604], [6.327, 7.801, 16.726], [8.008, 9.697, 17.93], [7.674, 1.62, 15.479], [6.073, 4.55, 20.035], [4.316, 4.124, 21.804], [4.316, 7.902, 23.191], [4.483, 5.928, 18.23], [4.726, 2.523, 15.166], [7.817, 2.654, 23.192], [0.942, 8.698, 16.143], [8.401, 7.832, 17.464], [4.317, 9.374, 21.804], [3.109, 3.995, 17.226], [2.428, 5.923, 17.946], [4.151, 8.664, 19.703], [9.568, 10.49, 22.091], [0.82, 9.376, 21.804], [2.567, 5.239, 22.091], [7.816, 4.126, 21.802], [5.705, 10.048, 19.861], [9.977, 1.482, 16.837], [7.755, 5.735, 17.964], [9.882, 10.291, 19.94], [2.132, 3.546, 14.901], [9.567, 1.358, 23.564], [0.816, 6.651, 21.606], [9.719, 3.294, 15.144], [0.732, 4.646, 17.803], [5.764, 0.689, 16.993], [8.346, 4.362, 14.513], [3.22, 0.76, 14.23], [10.419, 0.405, 12.685], [2.05, 9.242, 14.672], [9.985, 7.622, 18.701], [1.174, 9.709, 17.885], [5.813, 0.93, 18.744], [2.558, 4.698, 19.837], [5.783, 3.656, 17.587], [9.565, 8.224, 15.973], [2.425, 7.505, 19.294], [5.45, 9.462, 16.566], [3.739, 3.93, 15.491], [1.49, 2.19, 18.611], [6.235, 2.458, 16.1], [7.673, 3.902, 12.948], [3.772, 7.537, 14.224], [2.015, 7.044, 16.363]]}, "structure_after_r2SCAN": {"cell_angstrom": [10.5, 10.5, 29.0], "elements": "O O O O Si O O Si O O O Si O O Si O O Si O O O O O O O O O O Si O Si O Si O O Si O Si O O O O Si O Si O O Si O O Si Si Si O O Si O O O O O Si Si O Si Si O Si Si Si O O O O O O O O O O Hf Hf Hf Hf Hf O Hf O O Hf Hf O O O O O O O O Hf O O O Hf Hf O Hf O O Hf Hf O Hf O O Hf O O O O O O Hf O O Hf Hf Hf O O Hf Hf Hf O Hf O O O O O O O O O O O Al La Al O O O Al O O O O Al Al O Al O La O", "tags": "01000010101100001000110010110110011101110110101010101000111111100011011021212121222121112212122222112212122111122221211112211211211122221111122111111111111111111111", "positions_angstrom": [[1.927, 1.31, 7.773], [8.031, 8.39, 12.915], [3.949, 4.829, 6.002], [0.362, 1.265, 5.652], [1.901, 1.433, 6.14], [4.692, 8.739, 5.518], [6.654, 6.215, 12.598], [2.369, 4.428, 6.132], [9.413, 6.366, 12.082], [0.579, 6.617, 7.576], [10.242, 8.254, 10.017], [6.452, 4.657, 12.131], [9.398, 4.539, 7.353], [5.057, 4.369, 8.203], [8.849, 8.543, 6.198], [2.846, 0.21, 5.626], [2.232, 8.166, 10.287], [0.757, 1.27, 8.89], [10.086, 7.746, 5.477], [2.122, 8.178, 5.997], [8.937, 0.076, 11.615], [8.435, 6.02, 14.46], [7.41, 8.107, 5.565], [7.438, 3.297, 8.578], [5.02, 2.762, 10.065], [5.612, 6.641, 6.812], [4.775, 7.963, 9.731], [0.859, 9.489, 12.153], [5.364, 5.053, 6.772], [10.353, 4.12, 11.674], [4.178, 2.945, 11.438], [6.166, 9.104, 7.636], [8.04, 3.655, 7.101], [2.621, 3.363, 11.413], [0.482, 5.262, 9.682], [8.851, 7.807, 9.365], [9.86, 1.13, 8.085], [9.072, 1.55, 15.252], [4.303, 1.368, 11.986], [0.695, 2.551, 9.832], [2.357, 2.89, 5.579], [7.715, 8.62, 10.234], [8.153, 6.776, 13.048], [6.804, 4.389, 6.291], [1.001, 2.978, 11.364], [1.598, 4.3, 7.588], [3.968, 9.36, 11.838], [5.981, 8.136, 6.328], [6.422, 10.223, 11.948], [1.528, 5.65, 5.377], [4.998, 0.021, 11.31], [9.491, 1.085, 6.498], [6.062, 3.774, 9.321], [8.904, 10.156, 6.046], [3.611, 9.394, 7.824], [0.962, 7.053, 6.059], [4.973, 3.982, 12.403], [1.099, -0.014, 9.774], [8.745, 6.188, 9.692], [9.838, 0.537, 14.284], [6.592, 4.712, 10.517], [7.826, 9.443, 11.659], [3.675, 7.953, 10.938], [8.875, 8.168, 7.772], [4.966, 9.235, 8.715], [0.256, 5.11, 8.091], [3.697, 6.795, 12.018], [9.822, 5.458, 10.804], [3.306, 9.262, 6.225], [0.961, 9.11, 10.595], [5.082, 0.028, 9.698], [8.444, 2.309, 6.278], [2.358, 6.529, 23.43], [2.449, 9.914, 19.866], [2.354, 1.28, 23.432], [0.871, 1.738, 12.386], [5.856, 8.969, 23.488], [6.834, 4.066, 15.529], [4.103, 1.319, 21.478], [4.548, 9.406, 14.875], [9.357, 5.158, 21.958], [4.106, 2.573, 23.062], [0.607, 7.821, 23.06], [0.434, 3.637, 19.509], [7.605, 7.822, 23.06], [4.308, 5.411, 15.272], [0.533, 8.63, 19.531], [9.351, 4.922, 19.902], [7.605, 1.322, 21.477], [0.606, 2.571, 23.061], [0.95, 2.907, 16.396], [2.357, 8.97, 23.492], [4.081, 1.743, 18.801], [0.608, 4.043, 21.672], [0.602, 1.321, 21.476], [2.357, 3.721, 23.49], [9.355, 6.526, 23.43], [7.603, 6.572, 21.475], [3.924, 9.263, 17.729], [2.513, 0.59, 18.045], [5.854, 6.528, 23.43], [9.356, 3.717, 23.483], [7.039, 1.816, 18.795], [2.359, 10.408, 21.963], [7.687, 4.032, 19.148], [5.856, 1.28, 23.432], [5.856, 5.158, 21.959], [2.103, 1.154, 16.211], [9.267, 2.662, 19.013], [8.741, 0.746, 18.407], [5.847, 5.513, 16.636], [7.606, 9.295, 21.672], [5.856, 10.408, 21.962], [9.357, 8.966, 23.483], [5.857, 3.72, 23.487], [4.218, 3.786, 18.97], [4.104, 6.57, 21.473], [6.129, 7.692, 16.592], [7.788, 9.589, 17.823], [7.496, 1.498, 15.391], [5.867, 4.475, 19.904], [4.106, 4.043, 21.673], [4.106, 7.82, 23.06], [4.295, 5.823, 18.095], [4.537, 2.419, 15.065], [7.607, 2.573, 23.061], [0.734, 8.602, 16.036], [8.201, 7.733, 17.33], [4.106, 9.293, 21.673], [2.922, 3.881, 17.123], [2.246, 5.827, 17.831], [3.95, 8.563, 19.588], [9.358, 10.408, 21.96], [0.61, 9.294, 21.674], [2.357, 5.158, 21.96], [7.606, 4.044, 21.671], [5.504, 9.955, 19.754], [9.801, 1.312, 16.732], [7.558, 5.647, 17.843], [9.671, 10.203, 19.818], [1.934, 3.464, 14.806], [9.356, 1.276, 23.433], [0.605, 6.569, 21.476], [9.549, 3.159, 15.083], [0.551, 4.549, 17.682], [5.573, 0.589, 16.873], [8.216, 4.256, 14.454], [3.049, 0.643, 14.102], [10.319, 0.337, 12.605], [1.868, 9.147, 14.599], [9.779, 7.55, 18.578], [1.003, 9.598, 17.766], [5.613, 0.817, 18.62], [2.357, 4.607, 19.721], [5.599, 3.558, 17.469], [9.354, 8.162, 15.85], [2.228, 7.409, 19.184], [5.276, 9.362, 16.451], [3.545, 3.815, 15.39], [1.307, 2.078, 18.518], [6.053, 2.347, 15.984], [7.615, 3.825, 12.864], [3.562, 7.433, 14.15], [1.802, 6.949, 16.265]]}, "run_times": ["melt and quench of 2 cells with the learned potential PET-MAD, 64 runs (164 atoms): 3,128 to 5,920 s each on 4 vCPUs (AMD EPYC).", "r²SCAN relaxation, 128 runs (164 atoms): 128 to 1,549 s each on 16 vCPUs (AMD EPYC, Intel Xeon).", "HSE06 single point, 4 runs (164 atoms): 584 to 747 s each on 16 vCPUs (Intel Xeon)."]}